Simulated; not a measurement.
{"formula": "Cr6BC3", "space_group": "Amm2", "property": "magnetic moments under pressure", "method": {"name": "r²SCAN, from cells of slightly less and more volume with the shape and atoms relaxed, at 0 K", "program": "dft", "known_error": "In our tests of r²SCAN on three strongly magnetic metals, the net moment's fall with pressure was within 12% of the measured one in two of them, but three times too small in YFe₂, and in 29 crystals whose d ln m/d ln V was 1 or more, another meta-GGA found no magnetic order in half, and typically differed by a factor of two in the rest."}, "notes": ["r²SCAN can give V, Cr or Mn moments that are too large, or that the real metal lacks, and may then make it far too soft. In one test, on ten metals in which a third or more of the atoms were of those elements and had at least 1 μB, three bulk moduli were 24 to 43% below the measured ones, and the rest within 18%.", "The remaining notes are on the crystal's structure and ground state.", "r²SCAN puts the magnetic metals Cr, Fe and Co too low in energy beside many of their compounds, so one that has been made can seem unstable, most of all where that element is among its competing phases.", "r²SCAN can give a metal moments that are too large, or that the real one lacks, and can choose the wrong order."], "structure": {"cell": {"a": 7.039, "b": 2.846, "c": 9.208}, "sites": [["Cr", "2a", 0, 0, 0], ["Cr", "2b", 0.5, 0, 0.1888], ["Cr", "4c", 0.1847, 0, 0.7232], ["Cr", "4c", 0.3154, 0, 0.4433], ["B", "2a", 0, 0, 0.3393], ["C", "2b", 0.5, 0, 0.8299], ["C", "4c", 0.2587, 0, 0.085]], "relaxed_in": "r²SCAN", "starting_structure": "a calculated one from the Materials Project"}, "values": {"log_moment_slope_with_log_volume": 4.52, "hydrostatic_bulk_modulus_GPa": 214}, "ground_state": {"method": "r²SCAN", "program": "dft", "energy_above_hull_meV_per_atom": 41, "magnetic_order": "antiferromagnetic"}, "notes_on_the_results": {"notes": ["With 2% less and more volume (steps of 0.02 in ln V), and the shape and atoms relaxed, in the same magnetic order, the pressure changes by +4.48 and −4.07 GPa, which is a bulk modulus of 214 GPa. Each 1% of volume changes a by 0.38%, b by 0.30% and c by 0.32%.", "The integral of the spin density's size, which is 0.81 μB per atom, changes by −9.33% when squeezed and by +8.76% when stretched, so d ln m/d ln V is 4.52."]}, "run_times": {"this_property": ["r²SCAN relaxation in a fixed cell, 6 runs (20 atoms, 480 k-points, spin-polarised): from 35 s (3 steps) to 2.0 min (4 steps) on 16 vCPUs, summing to 7.4 min."]}}